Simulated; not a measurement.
{"formula": "Fe2ZrSi", "space_group": "Fm-3m", "property": "band gap under pressure", "method": {"name": "r²SCAN, from cells of slightly less and more volume with the shape and atoms relaxed, at 0 K", "program": "dft", "known_error": "In our tests of r²SCAN on nine mostly stiff crystals without moments, the gap's dE/d ln V was on average 1.0 eV from the measured one and its dE/dP 7 meV per GPa, though a soft crystal's error per GPa can be many times that."}, "notes": ["The remaining notes are on the crystal's structure and ground state.", "r²SCAN puts the magnetic metals Cr, Fe and Co too low in energy beside many of their compounds, so one that has been made can seem unstable, most of all where that element is among its competing phases.", "In an intermetallic compound, boride, carbide or silicide of a transition metal, the gap in r²SCAN can be too wide as well as too narrow."], "caution": "Some of these results are doubtful; see the notes after them.", "structure": {"cell": {"a": 5.891}, "sites": [["Fe", "8c", 0.25, 0.25, 0.25], ["Zr", "4a", 0, 0, 0], ["Si", "4b", 0.5, 0.5, 0.5]], "relaxed_in": "r²SCAN", "starting_structure": "a calculated one from the Open Quantum Materials Database"}, "values": {"gap_slope_with_pressure_meV_per_GPa": 4.8, "gap_slope_with_log_volume_eV": -1.05, "least_direct_gap_slope_with_log_volume_eV": null, "hydrostatic_bulk_modulus_GPa": 219}, "ground_state": {"method": "r²SCAN", "program": "dft", "energy_above_hull_meV_per_atom": 257, "band_gap_eV": 0.78, "magnetic_order": "none"}, "notes_on_the_results": {"notes": ["With 2% less and more volume (steps of 0.02 in ln V), and the shape and atoms relaxed, the pressure changes by +4.56 and −4.19 GPa, which is a bulk modulus of 219 GPa.", "The r²SCAN gap changes by +21 meV when squeezed and by −21 meV when stretched, so dE/d ln V is −1.05 eV and dE/dP is 4.8 meV per GPa.", "The least direct gap changes by −8 meV when squeezed and by −22 meV when stretched. Those make no single slope. The squeezed side alone gives a dE/d ln V of 0.39 eV and the stretched side −1.12, and neither counts as a result."]}, "run_times": {"this_property": ["r²SCAN relaxation in a fixed cell, 3 runs (4 atoms, 9×9×9 k-mesh, 1 step): 5 to 6 s each on 4 vCPUs (Intel Xeon), summing to 17 s.", "r²SCAN single point with band energies, 3 runs (4 atoms, 432 k-points, bands at 33 k-points): 2 to 6 s each on 4 vCPUs, summing to 10 s.", "Together these used 1.8 vCPU-minutes."]}}